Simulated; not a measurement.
{"formula": "Ag5AsSe6", "space_group": "C2/m", "property": "electric field gradients and quadrupole couplings", "method": {"name": "r²SCAN", "program": "dft", "known_error": "In our tests on 74 crystals, 83 quadrupole couplings of various elements lay typically 10% from the measured ones, and within 25% four times in five, though small ones can be far off."}, "notes": ["The gradients are for atoms at rest. Vzz is the tensor's principal value of largest size. A coupling is the size of eQVzz/h, for the isotope's tabulated quadrupole moment Q (Stone, IAEA, INDC(NDS)-0833, 2021). A site's number counts its element's sites in the structure's order."], "caution": "Some of these results are doubtful; see the notes after them.", "structure": {"cell": {"a": 6.845, "b": 11.588, "c": 6.783, "beta": 110.73}, "sites": [["Ag", "2a", 0, 0, 0], ["Ag", "4g", 0, 0.3418, 0], ["Ag", "4h", 0, 0.1721, 0.5], ["As", "2d", 0, 0.5, 0.5], ["Se", "4i", 0.2382, 0, 0.7166], ["Se", "8j", 0.2256, 0.3377, 0.7593]], "relaxed_in": "r²SCAN", "starting_structure": "a calculated one from the Alexandria database"}, "values": {"sites": {"Ag1": {"Vzz_1e21_V_per_m2": 2.0, "asymmetry": 0.28}, "Ag2": {"Vzz_1e21_V_per_m2": -4.85, "asymmetry": 0.1}, "Ag3": {"Vzz_1e21_V_per_m2": 2.96, "asymmetry": 0.42}, "As": {"Vzz_1e21_V_per_m2": 1.41, "asymmetry": 0.2, "Vzz_axis": "towards a neighbouring Se", "isotope": "75As", "quadrupole_coupling_size_MHz": 10.6, "highest_NQR_line_MHz": 5.35}, "Se1": {"Vzz_1e21_V_per_m2": null}, "Se2": {"Vzz_1e21_V_per_m2": 8.69, "asymmetry": 0.44}}}, "ground_state": {"method": "r²SCAN", "program": "dft", "energy_above_hull_meV_per_atom": 48, "magnetic_order": "none"}, "notes_on_the_results": {"notes": ["In 10²¹ V/m², Vzz comes out as −3.49 (asymmetry 0.62) at Se1. That isn't given as a value, since it changes much with the k-points.", "At As, a coarser mesh of k-points changes the gradient by 5%.", "By Löwdin's projections, As's p orbital along the axis of Vzz holds 0.91 electrons, and the two across it 0.92 each on average. These counts move charge from anions to cations, so they compare only between sites with like neighbours, and to about 0.03 electron. In our tests an imbalance of under 0.2 electron followed the gradient poorly.", "At Ag1, Ag2, Ag3 and Se2, a coarser mesh of k-points may change the gradient by up to a quarter, or by 0.04 × 10²¹ V/m² where it is small."]}, "run_times": {"this_property": ["r²SCAN single point with electric field gradients, 2 runs (12 atoms): 9 s (360 k-points) and 19 s (768 k-points) on 16 vCPUs (AMD EPYC).", "r²SCAN single point (12 atoms, 360 k-points): 44 s on 16 vCPUs (Intel Xeon).", "Together these used 19 vCPU-minutes."]}}